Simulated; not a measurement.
{"formula": "Ag5SeO6", "space_group": "C2/m", "property": "plasma frequency and Fermi velocity", "method": {"name": "r²SCAN", "program": "The DFT code and BoltzTraP2 26.3.1", "known_error": "In our tests on 28 metals, its plasma frequencies missed the measured ones by 13% in the median and were mostly too high, most of all in the magnets Fe and FeSn, at 1.7 and 2.6 times the measured."}, "notes": ["BoltzTraP2 interpolated the bands from 1025 irreducible k-points. The sums over the Fermi surface are at 300 K, without spin–orbit coupling. The plasma frequency is Drude's, unscreened. All electrons are taken to have one mean free path λ, which isn't calculated. Correlations that make electrons heavier are left out."], "caution": "The crystal's structure or ground state is in some doubt; see the notes after the results.", "structure": {"cell": {"a": 5.942, "b": 10.026, "c": 5.819, "beta": 116}, "sites": [["Ag", "2a", 0, 0, 0], ["Ag", "4g", 0, 0.3382, 0], ["Ag", "4h", 0, 0.1756, 0.5], ["Se", "2d", 0, 0.5, 0.5], ["O", "4i", 0.2863, 0, 0.6441], ["O", "8j", 0.1909, 0.3704, 0.7271]], "relaxed_in": "r²SCAN", "starting_structure": "a calculated one from the Alexandria database"}, "values": {"plasma_frequency_eV": 1.73, "rms_fermi_velocity_1e5_m_per_s": 2.42, "resistivity_times_mean_free_path_1e-16_ohm_m2": 42.5, "lowest_plasma_frequency_eV": 0.59, "highest_plasma_frequency_eV": 2.71, "resistivity_times_mean_free_path_along_best_axis_1e-16_ohm_m2": 18.0, "resistivity_times_mean_free_path_along_worst_axis_1e-16_ohm_m2": 277}, "ground_state": {"method": "r²SCAN", "program": "dft", "energy_above_hull_meV_per_atom": 81, "magnetic_order": "none"}, "notes_on_the_results": {"notes": ["The plasma frequency is 2.71 eV at 2° from [101], 1.13 along b and 0.59 at 3° from [10−1], with a root mean square of 1.73. On their own k-mesh, these sums have 0.25 states per eV and atom at the Fermi level.", "The resistivity times λ is 18.0 × 10⁻¹⁶ Ω m² along [101], 86.7 along b and 277 at 2° from [10−1], with a harmonic mean of 42.5.", "The remaining notes are on the crystal's structure and ground state.", "By the formula's charges, there are holes on its Ag or its anions, which r²SCAN may spread too far. So the real crystal may have moments or a gap, as most other salts with such holes do in our calculations."]}, "run_times": {"this_property": ["r²SCAN single point with band energies, 5 runs (12 atoms, 7×7×7 k-mesh): from 13 s (bands at 366 k-points) to 21 s (bands at 320 k-points) on 16 vCPUs (Intel Xeon), summing to 88 s.", "BoltzTraP2, band interpolation and Boltzmann transport, 3 runs (12 atoms, 4 bands): from 3 s (150 irreducible k-points) to 5 s (1,025 irreducible k-points) on 4 vCPUs (AMD EPYC), summing to 12 s.", "Together these used 24 vCPU-minutes."]}}